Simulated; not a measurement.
{"formula": "Sc4Ru3Si", "space_group": "P4/mmm", "property": "plasma frequency and Fermi velocity", "method": {"name": "r²SCAN", "program": "The DFT code and BoltzTraP2 26.3.1", "known_error": "In our tests on 28 metals, its plasma frequencies missed the measured ones by 13% in the median and were mostly too high, most of all in the magnets Fe and FeSn, at 1.7 and 2.6 times the measured."}, "notes": ["BoltzTraP2 interpolated the bands from 2436 irreducible k-points. The sums over the Fermi surface are at 300 K, without spin–orbit coupling. The plasma frequency is Drude's, unscreened. All electrons are taken to have one mean free path λ, which isn't calculated. Correlations that make electrons heavier are left out."], "structure": {"cell": {"a": 3.261, "c": 12.489}, "sites": [["Sc", "2g", 0, 0, 0.1241], ["Sc", "2g", 0, 0, 0.37], ["Ru", "1c", 0.5, 0.5, 0], ["Ru", "2h", 0.5, 0.5, 0.2574], ["Si", "1d", 0.5, 0.5, 0.5]], "relaxed_in": "r²SCAN", "starting_structure": "a calculated one from the Alexandria database"}, "values": {"plasma_frequency_eV": 5.45, "rms_fermi_velocity_1e5_m_per_s": 6.12, "resistivity_times_mean_free_path_1e-16_ohm_m2": 10.7, "lowest_plasma_frequency_eV": 3.46, "highest_plasma_frequency_eV": 6.22, "resistivity_times_mean_free_path_along_best_axis_1e-16_ohm_m2": 8.35, "resistivity_times_mean_free_path_along_worst_axis_1e-16_ohm_m2": 25.1}, "ground_state": {"method": "r²SCAN", "program": "dft", "energy_above_hull_meV_per_atom": 67, "magnetic_order": "none"}, "notes_on_the_results": {"notes": ["The plasma frequency is 6.22 eV in the ab plane and 3.46 along c, with a root mean square of 5.45. On their own k-mesh, these sums have 0.50 states per eV and atom at the Fermi level.", "The resistivity times λ is 8.35 × 10⁻¹⁶ Ω m² in the ab plane and 25.1 along c, with a harmonic mean of 10.7."]}, "run_times": {"this_property": ["r²SCAN single point with band energies, 2 runs (8 atoms, 324 k-points): 15 s (bands at 72 k-points) and 16 s (bands at 162 k-points) on 4 vCPUs (AMD EPYC).", "r²SCAN single point with band energies, 8 runs (8 atoms, 324 k-points): from 9 s (bands at 320 k-points) to 17 s (bands at 1,218 k-points) on 16 vCPUs (AMD EPYC), summing to 89 s.", "BoltzTraP2, band interpolation and Boltzmann transport, 5 runs (8 atoms, 6 bands): from 6 s (72 irreducible k-points) to 52 s (2,436 irreducible k-points) on 4 vCPUs (AMD EPYC), summing to 86 s.", "Together these used 32 vCPU-minutes."]}}